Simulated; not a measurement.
{"formula": "Na3Rh(NO2)6", "space_group": "R-3m", "property": "spin–orbit splittings at the band edges", "method": {"name": "r²SCAN with spin–orbit coupling", "program": "dft", "known_error": "In our tests on 11 semiconductors with no atom heavier than tellurium, r²SCAN's split-off energies were typically 5% under the measured ones (in Carrier and Wei, arXiv:cond-mat/0403409), while its gaps are usually too narrow, and its spin splittings have had only one test against measurement (Sakano et al., arXiv:1205.3005)."}, "notes": ["The bands, and so the gap, were made self-consistent with spin–orbit coupling, with no atom moved.", "The crystal has an inversion, which with time reversal keeps every level twofold, so no band's spins are split.", "Coordinates of k are in the reciprocal axes of the conventional cell.", "The remaining notes are on the crystal's structure and ground state.", "In our tests on compounds of Rh, Ir, Pd, Pt or Au with oxygen or a halogen, the gap in r²SCAN was typically 30 to 50% narrower than HSE06's, which may itself be too wide."], "structure": {"cell": {"a": 7.945, "c": 14.718}, "sites": [["Na", "3a", 0, 0, 0], ["Na", "6c", 0, 0, 0.2328], ["Rh", "3b", 0, 0, 0.5], ["N", "18h", 0.1259, 0.8741, 0.5773], ["O", "18h", 0.1244, 0.8756, 0.6607], ["O", "18h", 0.1283, 0.8717, 0.1291]], "relaxed_in": "r²SCAN", "starting_structure": "a measured one from the Crystallography Open Database"}, "values": {"r²SCAN_gap_without_the_coupling_eV": 3.01, "r²SCAN_gap_with_the_coupling_eV": 2.99, "valence_top_at": "zone-boundary point k = (0, 0, 1.5)", "conduction_bottom_at": "near k = (0.26, 0, 1.28)", "valence_spin_splitting_meV": 0, "valence_spin_splitting_coefficient_α_eV_Å": 0, "conduction_spin_splitting_meV": 0, "conduction_spin_splitting_coefficient_α_eV_Å": 0}, "ground_state": {"method": "r²SCAN", "program": "dft", "energy_above_hull_meV_per_atom": 65, "magnetic_order": "none"}, "notes_on_the_results": {"notes": ["Without the coupling, neither edge is a threefold level that lies clear of the other bands, so no split-off energy is given."]}, "run_times": {"this_property": ["r²SCAN+SOC single point with band energies (22 atoms, 50 k-points, with a search for the band edges over many further k-points): 16 s on 16 vCPUs (AMD EPYC)."]}}